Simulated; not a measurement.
{"formula": "Ca(AsF6)2", "space_group": "P-4m2", "property": "one free layer's structure and bands, and the energy to peel it off the crystal", "method": {"name": "r²SCAN+rVV10, with HSE06 for the gap that is marked so", "program": "dft", "known_error": "In our tests its exfoliation energies lay within the wide scatter of measurements for three crystals and 35% under the one measurement for a fourth, the gaps of 11 monolayers were on average a fifth narrower than tunnelling spectra give on a substrate (which itself narrows them), and the ionisation energies of three dichalcogenides were within 0.15 eV of the usual values on a substrate, so that with the narrow gaps their affinities came out 0.4 to 0.6 eV too large, while wide-gap BN's ionisation energy was 1.5 eV too small. Those tests were all without HSE06."}, "notes": ["The layer's values leave out spin–orbit coupling.", "The shortest contact between the crystal's layers is F–F.", "The layer was relaxed with about 14 Å of vacuum between its images, keeping its symmetry, and wasn't tested for distortions or unstable vibrations. Its cell is converged to about 0.3% by its stress, with any steps made between relaxations in fixed cells.", "The space group and the ground state are the bulk crystal's, as are the sizes of the errors in the later notes, though their warnings about the method hold for the layer too.", "The remaining notes are on the crystal's structure and ground state.", "The gap of a halide in r²SCAN+rVV10 is typically 25 to 35% too narrow, by our tests."], "caution": "Some of these results are doubtful; see the notes after them.", "values": {"exfoliation_energy_meV_per_Å2": 9.3, "exfoliation_energy_meV_per_atom": 17, "layer_band_gap_eV": 6.67, "layer_gap_is_direct": null, "layer_least_direct_gap_eV": 6.7, "layer_least_direct_gap_at": "Γ", "layer_band_gap_hse06_eV": 8.3, "layer_ionisation_energy_eV": 10.99, "layer_electron_affinity_eV": 4.32, "layer_magnetic_order": "none", "layer_thickness_between_outermost_nuclei_Å": 7.15, "layer_strain_when_freed_percent": 0.0, "layer_spacing_in_the_crystal_Å": 7.47, "shortest_contact_between_layers_Å": 2.93}, "structure": {"free_layer": {"layer_group_in_its_standard_setting": "p-4m2", "cell": {"a": 5.281, "b": 5.281, "gamma": 90.0}, "columns": ["element", "x", "y", "height_Å"], "atoms": [["Ca", 0.0, 0.0, 0.0], ["As", 0.5, 0.0, -1.892], ["As", 0.0, 0.5, 1.892], ["F", 0.5, 0.0, -3.575], ["F", 0.2618, 0.2269, -1.758], ["F", 0.2618, 0.7731, -1.758], ["F", 0.7382, 0.2269, -1.758], ["F", 0.7382, 0.7731, -1.758], ["F", 0.5, 0.0, -0.098], ["F", 0.0, 0.5, 0.098], ["F", 0.2269, 0.2618, 1.758], ["F", 0.2269, 0.7382, 1.758], ["F", 0.7731, 0.2618, 1.758], ["F", 0.7731, 0.7382, 1.758], ["F", 0.0, 0.5, 3.575]], "relaxed_in": "r²SCAN+rVV10"}, "bulk_crystal": {"cell": {"a": 5.281, "c": 7.47}, "sites": [["Ca", "1a", 0, 0, 0], ["As", "2g", 0, 0.5, 0.2522], ["F", "2g", 0, 0.5, 0.0123], ["F", "2g", 0, 0.5, 0.4778], ["F", "8l", 0.2269, 0.2619, 0.2347]], "relaxed_in": "r²SCAN+rVV10", "starting_structure": "a calculated one from the Materials Project"}}, "ground_state": {"method": "r²SCAN+rVV10", "program": "dft", "energy_above_hull_meV_per_atom": 42, "magnetic_order": "none"}, "notes_on_the_results": {"notes": ["The layer's gap comes out indirect, with its valence top at M and its conduction bottom at Γ, but by under 0.1 eV, too little for the method to settle.", "In HSE06, by the DFT code, at the same positions and without spin–orbit coupling, the layer's gap is 8.30 eV, direct or nearly so. The crystal's gap in HSE06 is 8.00 eV.", "The remaining notes are on the crystal's structure and ground state.", "The crystal lies 42 meV per atom above another structure of this formula, one built by analogy with a form of MnAs₂F₁₂, in space group I-42d."]}, "run_times": {"this_property": ["r²SCAN+rVV10 single point, 4 runs (15 atoms): from 10 s (100 k-points) to 16 s (25 k-points, cell with vacuum) on 4 vCPUs (AMD EPYC), summing to 53 s.", "r²SCAN+rVV10 relaxation in a fixed cell (15 atoms, 25 k-points, cell with vacuum, 6 steps): 11 s on 16 vCPUs (AMD EPYC).", "r²SCAN+rVV10 single point with band energies (15 atoms, 25 k-points, bands at 39 k-points, cell with vacuum): 15 s on 16 vCPUs (AMD EPYC).", "r²SCAN+rVV10 single point with band energies (15 atoms, 25 k-points, bands at 12 k-points, cell with vacuum): 22 s on 4 vCPUs (AMD EPYC).", "HSE06 single point with band energies (15 atoms, 16 k-points, bands at 1 k-point, cell with vacuum): 33 s on 16 vCPUs (AMD EPYC).", "HSE06 single point (15 atoms, 32 k-points): 11 s on 16 vCPUs (AMD EPYC).", "Together these used 24 vCPU-minutes."]}}